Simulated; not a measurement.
{"step": "Al(CH3O)I* → AlI* + CH3O*", "face": "D0₂₃-ZrAl₃(110)", "about": "Part of a network of reactions for the thermal atomic layer deposition of ZrAl3 on itself. The slab was cut from the crystal at rev-vdW-DF2's lattice (a = 4.007, c = 17.296 Å), and is 8.6 Å thick, with its lowest 57% of atoms held and Al outermost. In rev-vdW-DF2 it had the lowest surface energy of 26 endings of 5 low-index faces that aren't polar, each in its smallest cell, at chemical potentials midway between those of the film's equilibria with its two neighbouring solids. In rev-vdW-DF2's tests of this slab with Cl, CO and an adatom, a finer k-mesh than the energies' moved an energy of adsorption by up to 0.03 eV (1.9%), a wider cell (where the site was the same) by 0.01 eV (0.7%), and more held layers by 0.05 eV (3.6%), where the percentages are of those energies' mean size. The film is taken to be this form of the crystal, though it may grow in another, or be amorphous.", "method": "Plane-wave PAW DFT in our DFT code. rev-vdW-DF2 made the structures and vibrations, from starts that learned potentials proposed, and r²SCAN+rVV10, optB88-vdW and RPBE are single points on those structures. optB88-vdW is close kin to rev-vdW-DF2, so their agreement shows little, and RPBE has no dispersion, so it binds large fragments too weakly. A star marks what is adsorbed. Each fragment is alone in its cell on a clean face, where a film that grows is crowded and rough. Energies are electronic, with no zero-point energy unless they say so. The slab is Al66Zr18, with its lowest 48 atoms held, in a cell of 1.47 nm² by 25 Å, with a dipole correction. Its k-mesh is 2×2 shifted for structures and 3×3 shifted for energies, which are extrapolated from a Gaussian smearing of 0.2 eV. Each energy had a search for lower electronic states. rev-vdW-DF2's also tested for a magnet, and the other methods have spin only where it found one. Wavenumbers are with the slab held still, so by the reduced mass the stretch of a bond to one of its atoms is too low, by up to about half where that atom is much the lighter. Reactants and products are each at their lowest found, and apart, from runs that aren't among those timed here. Atoms count as bonded within 1.22 times the sum of their covalent radii plus 0.1 Å, and hollows of different stacking aren't told apart.", "search": "The learned potential PET-MAD began 18 scans and 40 guesses with the bonds half made, and refined the lowest, which it also tried at 24 other places. Another learned potential climbed from 32 copies of the lowest tops. DFT tried 4 of the lowest paths, and a lower one may exist. Moves between sites and conformers are taken to be faster than the step. One calculator jumped between all these structures, which is the likely cause of any warning on its trajectory's energy.", "known_errors": ["Against 15 barriers of small molecules on Ru, Rh, Ir and NiAl, derived from measurements (three are those of functionals that match molecular beams, one of them RPBE), the mean absolute error was 0.41 eV (46% of the mean size) in rev-vdW-DF2, 0.50 (55%) in r²SCAN+rVV10, 0.35 (39%) in optB88-vdW and 0.16 (18%) in RPBE. On average rev-vdW-DF2 put the 7 from the gas 0.56 eV (77%) too low, the 5 splittings on the surface 0.29 eV (31%) too low and the 3 recombinations 0.28 eV (22%) too high. In rev-vdW-DF2, 29 differences between them of over 0.2 eV (0.87 on average) were 58% off, and 86% had the right sign. So rev-vdW-DF2 missed our pass mark (0.2 eV and 25%, with differences under 50% off and 85% right in sign). RPBE met it. Trends between faces are barely tested. No measured case had a halogen, a precursor or a large ligand, or was on Mo or a silicide.", "In all 26 whole reactions that were checked against tabulated enthalpies (of metal halides, carbonyls and RuO₄), all four methods put the way from the gaseous precursor to the film too far uphill, by a mean 1.6 to 1.9 eV a molecule (47% to 57% of the mean size). Their spread doesn't show this error, and how it's shared among the steps is unknown.", "A random 162 steps were searched again on PET-MAD alone, about three times as hard and from another seed. In rev-vdW-DF2 its top was over 0.1 eV lower (about 14% of a typical barrier) in 24, and that much higher in 11. Only 10 of the lower ones were converged saddles that lead to the products, and those were at most 0.5 eV lower.", "As a test of the program alone, VASP made r²SCAN+rVV10 single points on the same structures for 1099 steps of smaller fragments without spin. Its barriers differed from our DFT code's by a mean 0.004 eV (0.6% of their mean size), and by at most 0.03."], "outcome": "The top is a saddle that was converged on DFT's forces, with a negative curvature along its mode. DFT relaxations from its two sides gave the structures before and after it. Those could stop at 0.05 eV/Å, so either may be a shelf and no true minimum.", "top_above_the_reactants_eV": {"rev-vdW-DF2": 0.69, "r²SCAN+rVV10": 0.72, "optB88-vdW": 0.71, "RPBE": 0.77, "range": "0.08 eV, 11% of their mean size (0.03 eV without RPBE)"}, "reaction_energy_eV": {"rev-vdW-DF2": 0.3, "r²SCAN+rVV10": 0.24, "optB88-vdW": 0.33, "RPBE": 0.26, "range": "0.09 eV, 32% of their mean size (0.09 eV without RPBE)", "signs": "agree"}, "rates": {"about": "By transition-state theory, at kT/h over the highest in free energy of the top and the two sides, with no tunnelling, diffusion or count of equivalent paths. Where two fragments meet, a constant is per site, and is to be multiplied by both coverages. The adsorbate's atoms vibrate harmonically on a rigid slab, with imaginary modes and those under 50 cm⁻¹ raised to that, which understates the entropy of what is loosely bound.", "°C": [200, 300, 400], "forward": {"rev-vdW-DF2_zero_point_change_to_the_top_eV": -0.02, "rev-vdW-DF2_prefactor_over_the_top_at_300_°C_per_s": "1.4e+12", "log10_rate_constant_per_s": {"rev-vdW-DF2": [5.0, 6.2, 7.1], "r²SCAN+rVV10": [4.6, 5.9, 6.9], "optB88-vdW": [4.7, 6.0, 7.0], "RPBE": [4.1, 5.6, 6.5], "range": [0.9, 0.6, 0.6], "range_without_RPBE": [0.4, 0.3, 0.2]}}, "backward": {"rev-vdW-DF2_zero_point_change_to_the_top_eV": -0.01, "rev-vdW-DF2_prefactor_over_the_top_at_300_°C_per_s": "1.8e+12", "log10_rate_constant_per_s": {"rev-vdW-DF2": [8.1, 8.8, 9.4], "r²SCAN+rVV10": [7.2, 8.1, 8.7], "optB88-vdW": [8.2, 8.9, 9.4], "RPBE": [6.9, 7.9, 8.5], "range": [1.3, 1.0, 0.9], "range_without_RPBE": [1.0, 0.8, 0.7]}}}, "in_rev-vdW-DF2": {"apart": {"Al(CH3O)I*": "Al to 4 Al and 1 Zr; O to 1 Al", "AlI*": "Al to 5 Al", "CH3O*": "O to 2 Al"}, "along_the_path": {"before": {"eV_against_the_top_on_the_structures_mesh": -0.59, "parting_Al1–O6_Å": 1.84, "bonded": "Al to 4 Al and 1 Zr; O to 1 Al"}, "top": {"eV_against_the_top_on_the_structures_mesh": 0.0, "parting_Al1–O6_Å": 2.04, "bonded": "Al to 3 Al and 1 Zr; O to 2 Al"}, "after": {"eV_against_the_top_on_the_structures_mesh": -0.39, "parting_Al1–O6_Å": 3.77, "bonded": "Al to 4 Al and 1 Zr; O to 2 Al"}}, "at_the_top": {"bonds_to_the_slab_Å": {"Al1–Al(s)": [2.61, 2.7, 2.87], "Al1–Zr(s)": [2.85], "O6–Al(s)": [1.96, 2.31]}, "own_bonds_Å": {"C2–H3": 1.1, "C2–H4": 1.1, "C2–H5": 1.1, "Al1–O6": 2.04, "C2–O6": 1.47, "Al1–I7": 2.54}, "bader_charge_e": -0.96, "bader_charges_e": {"Al1": 0.73, "C2": 0.4, "H3": 0.03, "H4": 0.03, "H5": 0.04, "O6": -1.49, "I7": -0.71}, "work_function_eV": {"clean": 4.21, "with_it": 4.12}, "d_band_centre_of_the_bonded_atoms_when_clean_eV": 1.24, "largest_move_of_a_slab_atom_Å": 0.28, "wavenumbers_cm-1": "49i 16 44 89 113 123 141 181 234 283 348 389 905 1129 1132 1408 1428 1437 2940 3020 3044", "structure_Å": "Al1 0.00 0.00 1.08; C2 2.54 -0.90 2.65; H3 1.87 -1.61 3.14; H4 3.51 -1.38 2.45; H5 2.67 -0.02 3.29; O6 1.97 -0.47 1.38; I7 -0.66 0.75 3.42; Zr(s) -0.93 -1.03 -1.41; Al(s) 1.03 1.02 -1.39; Al(s) 1.57 -1.75 -0.05; Al(s) -1.66 1.62 -0.30; Al(s) 3.46 0.56 -0.05"}}, "run_times": ["a search for a fragment's poses with the learned potential PET-MAD (91 atoms): 901 s on 16 vCPUs (Intel Xeon).", "a search for a step's saddles with the learned potential PET-MAD (91 atoms): 1,498 s on 16 vCPUs (Intel Xeon).", "rev-vdW-DF2 search for a saddle and its ends in our DFT code, with the learned potential PET-MAD choosing the steps, 2 runs (91 atoms): 338 to 1,542 s each on 16 vCPUs (AMD EPYC, Intel Xeon).", "rev-vdW-DF2 relaxation of a slab in our DFT code (84 atoms): 34 s on 16 vCPUs (Intel Xeon).", "rev-vdW-DF2 single point on a slab in our DFT code, with a search for lower electronic states, 3 runs (84 to 91 atoms): 63 to 432 s each on 16 vCPUs (AMD EPYC, Intel Xeon).", "r²SCAN+rVV10 single point on a slab in our DFT code, with a search for lower electronic states, 2 runs (84 to 91 atoms): 99 to 189 s each on 16 vCPUs (AMD EPYC, Intel Xeon).", "optB88-vdW single point on a slab in our DFT code, with a search for lower electronic states, 2 runs (84 to 91 atoms): 52 to 56 s each on 16 vCPUs (AMD EPYC).", "RPBE single point on a slab in our DFT code, with a search for lower electronic states, 2 runs (84 to 91 atoms): 31 to 100 s each on 16 vCPUs (AMD EPYC, Intel Xeon).", "searches for saddles and their ends with a learned potential, and not DFT (91 atoms): 15 s on one shared H100.", "rev-vdW-DF2 force constants of an adsorbate by finite differences in our DFT code, 2 runs (91 atoms): 206 to 307 s each on 16 vCPUs (AMD EPYC)."]}